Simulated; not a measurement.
{"formula": "Ag2CdSnSe2S2", "space_group": "Fmm2", "property": "refractive index and optical absorption", "method": {"name": "r²SCAN+rVV10 by independent particles, moved to HSE06's gap, without excitons, local fields, phonons or spin–orbit coupling", "program": "dft", "known_error": "In our tests on 54 crystals with direct gaps over 1.2 eV, it missed the refractive index measured below the gap by 3% on average, while Abbe numbers were about a quarter too high, and absorption near the edge was often only half the measured."}, "notes": ["The onsets share the error of HSE06's gap. In our tests on 80 compounds of Cu or Ag, HSE06 missed the measured gap by 0.35 eV on average, and was usually too narrow.", "The remaining notes are on the crystal's structure and ground state.", "The ground state's two gaps alone don't show whether spin–orbit coupling has inverted the bands.", "r²SCAN+rVV10 puts Cu's and Ag's filled d levels too high, so such a compound's gap is typically 0.6 to 1.1 eV too narrow, and can close."], "caution": "Some of these results are doubtful; see the notes after them.", "structure": {"cell": {"a": 8.15, "b": 8.374, "c": 12.09}, "sites": [["Ag", "8b", 0.25, 0.25, 0], ["Cd", "4a", 0, 0, 0.2307], ["Sn", "4a", 0, 0, 0.7364], ["Se", "8c", 0, 0.2444, 0.8605], ["S", "8d", 0.2376, 0, 0.6143]], "relaxed_in": "r²SCAN+rVV10", "starting_structure": "a calculated one from the Open Quantum Materials Database"}, "values": {"refractive_index_at_long_wavelengths": 2.71, "electronic_permittivity": 7.33, "refractive_index_at_589_nm": 2.82, "refractive_index_at_589_nm_by_polarisation": {"along a": 2.67, "along b": 2.81, "along c": 2.96}, "birefringence_at_long_wavelengths": 0.093, "birefringence_at_589_nm": 0.287, "abbe_number": null, "onset_of_direct_absorption_at_1_per_μm_eV": 0.97, "onset_above_band_gap_eV": 0.07, "onset_of_direct_absorption_at_10_per_μm_eV": 2.21, "direct_absorption_at_589_nm_per_μm": 8.8, "efficiency_of_an_ideal_solar_cell_0.5_μm_thick_by_direct_absorption_percent": 27.9}, "ground_state": {"method": "r²SCAN+rVV10", "program": "dft", "energy_above_hull_meV_per_atom": 24, "magnetic_order": "none"}, "notes_on_the_results": {"notes": ["Every transition is moved up by 0.60 eV, which makes the least direct gap 0.91 eV, as in HSE06. That is also its band gap.", "The transition across r²SCAN+rVV10's least direct gap, at Γ, is allowed: its Kane energy 2|p|²/m is 1.5 eV, as a mean over polarisations (4.5 along a, 0.00 along b and 0.00 along c). Another strong transition lies only 0.13 eV higher, and isn't counted.", "Some polarisation reaches 1 per μm at 0.91 eV, and at 1.27 eV all of them do, a spread of 0.36 eV. By axis, it is first reached at 0.91 eV along a, 1.04 eV along b and 1.27 eV along c.", "Up to 8 eV, the mean ε₂, smoothed, has peaks of 3.4 at 2.7 eV, 7.3 at 5.3 eV and 7.7 at 7.0 eV.", "Light of 589 nm lies above the direct gap, so the index there is the real part of a complex one, which we haven't tested and which can change fast with the wavelength. The mean index doesn't rise from 656 nm to 486, where it is 2.80 and 2.78, so it has no Abbe number.", "Sunlight (AM1.5G) offers 52.1 mA/cm² above the band gap of 0.91 eV, of which a film 500 nm thick on a mirror, with no reflection at its front, absorbs 49.0. With only the radiative loss of a perfect absorber with that gap, a film's efficiency would be 27.9%. That is as uncertain as the absorption near the edge.", "The shift exceeds the gap that it corrects, so the strength of the absorption near the edge is uncertain."]}, "run_times": {"this_property": ["HSE06 single point with band energies (8 atoms, 75 k-points, bands at 1 k-point): 36 s on 16 vCPUs (AMD EPYC).", "HSE06 single point (8 atoms, 75 k-points): 27 s on 16 vCPUs (AMD EPYC).", "r²SCAN+rVV10 single point with independent-particle optics, 2 runs (8 atoms, 144 k-points): 47 s (1 k-point for the optics, 11 empty bands) and 26 min (38 empty bands) on 4 vCPUs (Intel Xeon).", "Together these used 2.0 vCPU-hours."]}}